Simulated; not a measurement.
{"property": "XPS core-level shifts at a defect", "host": "β-Ga₂O₃", "formula": "Ga2O3", "space_group": "C2/m", "defect": "Ca on a site of Ga next to an interstitial Ga", "symbol": "Ca_Ga–Ga_i(0)", "charge": 0, "series": ["Core-level shifts of Ca in β-Ga₂O₃", "Core-level shifts of the host's atoms around a guest on a site of Ga next to an interstitial Ga in β-Ga₂O₃"], "method": "Every value is calculated by DFT, and not measured, in the plane-wave PAW program VASP 6.6.1. The cell has 170 sites, on a lattice from r²SCAN in our DFT code, with one mean-value k-point, a cutoff of 410 eV, a finer grid for the density than usual and the PAW files Ca_sv, Ga_d_GW and O. The start is the lowest state of this charge in an earlier search of many sites, shapes and spins, in r²SCAN and HSE06. Its relaxation is in the meta-GGA r²SCAN, as a closed shell. That state's bonds, charges and core levels are used to choose at most three atoms, within 5.5 Å of the defect. On that structure, r²SCAN, the screened hybrid HSE06 and the GGA PBEsol give each one's binding energy as the difference of two total energies (ΔSCF), without and with a whole core hole. Its electron leaves the cell, the valence electrons relax, and the atoms and the other core electrons are held. The hole has no spin, and there is no spin–orbit coupling. Such an energy holds a constant of the PAW file, so only its shift is given, from a reference in the same supercell. Our own code aligns each cell with the perfect one by its far atoms' core levels, and takes out the potential of a charged defect's images, as Kumagai and Oba's point charges (Phys. Rev. B 89, 195205) in the crystal's calculated static permittivity. Bader charges are from critic2, with the smooth valence density summed in the whole density's basins, so they can differ from all-electron ones. The warm-ups start from neutral atoms' density, which in a charged cell draws a harmless warning from VASP's mixer (BRMIX).", "definitions": "A positive shift is to a higher binding energy. It's that between two peaks of one sample, with one Fermi level, in the limit of few defects. A defect that moves the Fermi level also moves all the peaks together, which isn't counted. A charged defect's own potential is counted, with no screening by free carriers or by a nearby defect of the other sign. The initial-state part is from the Kohn–Sham core level in the ground state, and the screening part is the rest, which is negative where the electrons screen the hole better than at the reference. The final state is the one that an SCF with a closed shell reached, and there are no satellites, widths or intensities. Few atoms lie beside a dilute defect, so a shift doesn't show that its peak could be seen. A small v is a vacancy.", "lab_check": "This method missed its lab check, whose mark was a mean miss of 25%. On 36 shifts of a host's atom with one or two known bonds changed, r²SCAN's mean miss was 0.63 eV, or 56% of the measured shifts' mean size (59% in HSE06 and 52% in PBEsol). Of the 34 that were measured at 0.3 eV or more, it gave 33 the right sign and 1 almost no shift, but it gave the smaller shift of Si–H in silicon the wrong sign. All are lines of O, C, Si, Ge or As, so no metal's line was checked, and none was measured at a lone defect in a bulk crystal. They are of the same bond at a surface, at an interface or in a film, where its strain, screening and charge differ. Our shift was too large in 13 of the 14 where our defect was charged (mostly O–H), and too small in 15 of the 22 where it was neutral. On 6 shifts between two forms of a guest, mostly in heavily doped or implanted samples, r²SCAN's mean miss was 2.55 eV (89%), with every sign right. Most of that miss is from two shifts in SiO₂ between forms of opposite charge, which it made about 2.5 times too large.", "known_error": "In our tests in r²SCAN, a cell about twice as large moved 35 shifts at 16 charged defects by a mean 0.02 eV (1.5% of their mean size) and at most 0.08, and 12 shifts at 6 neutral ones by a mean 0.04 eV (6%) and at most 0.15, at a deep defect in silicon. A cutoff of 600 eV with harder PAW files for the light elements moved 20 shifts by a mean 0.01 eV (0.7%). Like atoms' core levels in the perfect cells differ by up to 0.04 eV, and mostly by under 0.01, so a shift of under 0.1 eV means little. Searching 61 defects again, with three times the random moves, found a lower state at 7 of their 183 stable charges (4%).", "lines": [{"line": "Ca 2p", "atom": "Ca2", "which": "the defect's own Ca", "neighbours_in_r²SCAN": "6 O at 2.17 to 2.32 Å", "Bader_charge_in_r²SCAN_e": 1.56, "against": "the line of Ca_Ga(-1) in the same crystal", "shift_eV": {"r²SCAN": 0.58, "HSE06": 0.58, "PBEsol": 0.57}, "agreement_between_methods": "The three methods agree on the sign. They span 0.01 eV, or 2% of their mean size.", "parts_in_r²SCAN_eV": {"initial_state": 0.58, "screening": 0.0}, "alignment_and_images_included_in_r²SCAN_eV": 0.38, "reference_sites_in_r²SCAN": [{"neighbours": "6 O at 2.16 to 2.32 Å", "Bader_charge_e": 1.55}]}, {"line": "Ga 2p", "atom": "Ga1", "which": "part of the defect itself, on no site of Ga's own or sharing one", "neighbours_in_r²SCAN": "4 O at 1.94 to 2.04 Å and 1 Ga at 2.25 Å", "Bader_charge_in_r²SCAN_e": 1.4, "against": "the mean line of Ga's sites in the perfect crystal", "shift_eV": {"r²SCAN": -0.67, "HSE06": -0.76, "PBEsol": -0.55}, "agreement_between_methods": "The three methods agree on the sign. They span 0.21 eV, or 32% of their mean size.", "parts_in_r²SCAN_eV": {"initial_state": -0.03, "screening": -0.64}, "alignment_and_images_included_in_r²SCAN_eV": 0.09, "reference_sites_in_r²SCAN": [{"share": 0.5, "neighbours": "4 O at 1.84 to 1.87 Å", "Bader_charge_e": 1.91, "shift_from_the_mean_eV": 0.04}, {"share": 0.5, "neighbours": "6 O at 1.94 to 2.08 Å", "Bader_charge_e": 2.0, "shift_from_the_mean_eV": -0.04}]}, {"line": "O 1s", "atom": "O8", "which": "the O whose bonds the defect changes most, or one of several such, which is on or near a site of its own, 2.2 Å from the nearest part of the defect", "neighbours_in_r²SCAN": "2 Ga at 1.79 to 1.86 Å and 1 Ca at 2.17 Å", "Bader_charge_in_r²SCAN_e": -1.32, "against": "the line of O on the same kind of site in the perfect crystal", "shift_eV": {"r²SCAN": -0.93, "HSE06": -0.95, "PBEsol": -0.87}, "shift_from_the_mean_line_of_all_its_sites_eV": {"r²SCAN": -1.15, "HSE06": -1.18, "PBEsol": -1.09}, "agreement_between_methods": "The three methods agree on the sign. They span 0.08 eV, or 9% of their mean size.", "parts_in_r²SCAN_eV": {"initial_state": -1.06, "screening": 0.13}, "alignment_and_images_included_in_r²SCAN_eV": 0.09, "reference_sites_in_r²SCAN": [{"share": 0.33, "neighbours": "4 Ga at 1.87 to 2.08 Å", "Bader_charge_e": -1.31, "shift_from_the_mean_eV": 0.1}, {"share": 0.33, "neighbours": "3 Ga at 1.84 to 1.94 Å", "Bader_charge_e": -1.3, "shift_from_the_mean_eV": 0.12}, {"is_this_atom's": true, "share": 0.33, "neighbours": "3 Ga at 1.84 to 1.94 Å", "Bader_charge_e": -1.3, "shift_from_the_mean_eV": -0.22}]}], "structure_in_r²SCAN": {"shape": "One Ga lies between the sites, with 4 O at 1.94 to 2.04 Å and 1 Ga at 2.25 Å. One Ca lies on a 6-fold site of Ga, with 6 O at 2.17 to 2.32 Å. Those two atoms are 3.57 Å apart. Of the host's other atoms, these have drawn apart: O–Ga from 1.94 to 3.00 Å, O–Ga from 1.94 to 2.96 Å and O–Ga from 2.01 to 2.86 Å. The site of Ga that holds Ca is of kind 2 of 2, which has 6 O at 1.94 to 2.07 Å in the perfect crystal.", "largest_force_eV_per_Å": 0.03, "triplet_above_the_closed_shell_at_this_structure_and_k_point_eV": 1.57, "nearest_and_most_shifted_atoms": {"columns": "atom, x, y and z (Å from the defect's middle), Bader charge (e), and initial-state shift (eV; Ca 2p, Ga 2p and O 1s) from its own site in the perfect crystal, or for one of the defect's own atoms from its reference", "rows": ["Ga1 1.023 0.811 -1.216 +1.40 -0.03", "Ca2 -1.023 -0.811 1.216 +1.56 +0.58", "O3 -0.581 0.976 -0.144 -1.34 +0.39", "O4 1.534 2.632 -0.736 -1.30 -0.26", "O5 1.418 -1.050 -0.677 -1.30 -0.07", "O6 -0.127 0.742 -2.894 -1.32 +0.04", "O7 -3.181 -0.801 0.964 -1.32 -0.85", "O8 -0.678 -2.646 0.101 -1.32 -1.06", "Ga9 2.729 0.746 -2.684 +1.30 +0.11", "O10 0.985 -0.765 2.254 -1.33 -0.57", "O11 -1.215 -2.458 2.839 -1.32 -0.58", "O12 -1.207 0.896 2.776 -1.32 -0.37", "Ga13 -1.597 0.754 -1.729 +1.88 +0.37", "Ga14 2.258 2.362 0.920 +1.89 +0.03", "Ga15 2.264 -0.830 0.949 +1.89 -0.06", "Ga16 -1.105 -3.901 1.405 +2.00 -0.38", "O17 4.419 0.730 -4.483 -1.31 +0.50"]}, "references": {"Ca_Ga(-1)": "One Ca lies on a 6-fold site of Ga, with 6 O at 2.16 to 2.32 Å. The site of Ga that holds Ca is of kind 2 of 2, which has 6 O at 1.94 to 2.07 Å in the perfect crystal."}, "primitive_cell_Å": ["0.0000 3.0398 0.0000", "-1.3888 0.0000 5.6410", "6.1283 -1.5199 0.0022"], "supercell_matrix": [[-2, -2, -1], [-4, 1, 0], [1, -1, -2]], "nearest_image_Å": 12.6}, "run_times": ["r²SCAN relaxation in VASP, with core levels and a triplet's single point, 2 runs (170 to 171 atoms): 2,010 to 2,406 s each on 16 vCPUs (AMD EPYC).", "r²SCAN relaxation of the perfect cell in VASP, with core levels (170 atoms): 1,010 s on 16 vCPUs (AMD EPYC).", "r²SCAN single point in VASP, and its Bader charges in critic2, 3 runs (170 to 171 atoms): 614 to 747 s each on 16 vCPUs (AMD EPYC).", "r²SCAN single points without a core hole and with each, in VASP, from a semilocal warm-up, 4 runs (170 to 171 atoms): 704 to 3,012 s each on 16 vCPUs (AMD EPYC).", "HSE06 single point without a core hole, in VASP, from a semilocal warm-up, 3 runs (170 to 171 atoms): 2,408 to 3,172 s each on 16 vCPUs (AMD EPYC).", "HSE06 single point with a core hole, in VASP, from a semilocal warm-up, 9 runs (170 to 171 atoms): 1,899 to 4,819 s each on 16 vCPUs (AMD EPYC, Intel Xeon).", "PBEsol single points without a core hole and with each, in VASP, from a semilocal warm-up, 4 runs (170 to 171 atoms): 655 to 1,327 s each on 16 vCPUs (AMD EPYC, Intel Xeon).", "PBEsol single point without a core hole, in VASP, from a semilocal warm-up (170 atoms): 371 s on 16 vCPUs (AMD EPYC)."]}